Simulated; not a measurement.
{"formula": "La2Rh3Ge5", "space_group": "Ibam", "property": "Bader charges", "method": {"name": "r²SCAN, with Bader's analysis of the density", "program": "our DFT code", "known_error": "In our tests on over 100 crystals, our DFT code's and VASP's mean charges of an element differed by 0.01 e in the median, and by about 0.3 e at most, in perchlorates, where our DFT code's match a calculation with all the electrons."}, "notes": ["Sites are numbered by element in the order of the structure's list, and are given only where an element's atoms differ by 0.05 e or more.", "A Bader charge is not an oxidation state: in a salt it's usually smaller, and in an alloy it also counts how the atoms share the space.", "Our own script averages the atoms' charges, and gives any maximum of the density on a bond between two like atoms of a non-metal or metalloid to those atoms.", "Electrons between the atoms, as in an electride, count as an atom's unless the density has a maximum there."], "caution": "The crystal's structure or ground state is in some doubt; see the notes after the results.", "structure": {"cell": {"a": 10.168, "b": 12.177, "c": 6.091}, "sites": [["La", "8j", 0.232, 0.3679, 0], ["Rh", "4a", 0, 0, 0.25], ["Rh", "8j", 0.1085, 0.6397, 0], ["Ge", "4b", 0.5, 0, 0.25], ["Ge", "8g", 0, 0.2258, 0.25], ["Ge", "8j", 0.1553, 0.1013, 0]], "relaxed_in": "r²SCAN", "starting_structure": "a calculated one from the Materials Project"}, "values": {"mean_charges_e": {"La": 1.55, "Rh": -0.79, "Ge": -0.15}, "charges_of_unlike_sites_e": {"Rh1": -0.62, "Rh2": -0.88, "Ge1": -0.08, "Ge2": -0.15, "Ge3": -0.17}, "mean_basin_volumes_Å3": {"La": 20.9, "Rh": 19.6, "Ge": 17.6}}, "ground_state": {"method": "r²SCAN", "program": "our DFT code", "energy_above_hull_meV_per_atom": 0, "magnetic_order": "antiferromagnetic", "kind_of_order_is_decided_in_this_method": false}, "notes_on_the_results": {"notes": ["The remaining notes are on the crystal's structure and ground state.", "The magnetic order is undecided, since the lowest states are too close to rank with confidence. Only some starts reach its moments, and DFT often gives such a metal moments that the real one lacks, so this one's may not be real."]}, "run_times": {"this_property": ["Our DFT code, r²SCAN single point with Bader charges (40 atoms, 128 k-points, spin-polarised): 5.9 min on 16 vCPUs (AMD EPYC)."]}}